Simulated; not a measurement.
{"material": "amorphous Sb₃₃Ge₁₄Se₅₃", "nominal_atomic_percent": {"Ge": 14.0, "Sb": 33.0, "Se": 53.0}, "how_its_cells_were_made": "A learned potential (a NEP) cooled 6 melts of about 100 atoms (starting temperature 1200 K) at 0.7 K/ps, under 0.3 GPa, and another, PET-MAD, annealed them. VASP, in r²SCAN+rVV10 without spin, then relaxed each glass's atoms and volume at 0 K. The melts were cooled under a load, which was chosen to bring six trial glasses near their measured densities. So fast a quench leaves more disorder than a real glass has, and the composition may really crystallise or unmix.", "cell": "Number 4 of 6. One cell's values scatter about the glass's.", "atoms_in_the_cell": {"Ge": 14, "Sb": 34, "Se": 54}, "structure": {"method": "A learned potential's quench, last relaxed in r²SCAN+rVV10 by our DFT code.", "cubic_cell_side_angstrom": 14.632, "positions_angstrom": {"Ge": [[7.32, 4.39, 1.54], [6.9, 0.67, 1.75], [3.63, 1.25, 11.22], [11.99, 9.45, 4.18], [1.18, 3.58, 11.46], [1.64, 5.39, 14.24], [3.97, 0.42, 8.95], [10.25, 13.68, 9.3], [8.92, 7.72, 11.39], [10.65, 0.71, 11.13], [9.66, 4.07, 10.15], [3.5, 4.27, 6.94], [10.89, 5.43, 1.28], [5.78, 9.8, 3.94]], "Sb": [[0.14, 14.53, 9.67], [1.57, 1.27, 4.48], [9.08, 6.73, 4.74], [6.95, 10.56, 7.15], [4.99, 6.96, 12.41], [13.39, 12.8, 0.89], [1.01, 10.77, 6.68], [14.01, 6.28, 9.44], [3.86, 3.85, 11.66], [13.09, 10.61, 13.78], [12.54, 5.48, 7.05], [1.69, 5.44, 3.41], [7.68, 5.44, 7.04], [14.56, 11.87, 3.31], [10.96, 8.86, 14.61], [11.18, 8.03, 6.39], [10.44, 14.21, 14.43], [4.11, 13.39, 3.15], [2.43, 9.0, 9.62], [3.93, 3.86, 2.52], [8.25, 11.79, 2.01], [10.8, 0.27, 5.61], [3.08, 7.37, 5.1], [5.01, 4.64, 9.17], [6.35, 12.97, 11.43], [13.73, 12.06, 10.8], [8.11, 2.6, 6.94], [1.19, 9.67, 13.89], [1.48, 13.35, 14.46], [13.57, 14.26, 6.25], [5.34, 9.75, 13.04], [10.4, 10.01, 9.03], [10.51, 2.74, 3.2], [0.37, 8.1, 5.74]], "Se": [[6.08, 13.92, 9.04], [8.81, 0.68, 12.63], [4.66, 14.48, 12.79], [2.6, 0.3, 1.67], [11.17, 8.26, 11.64], [12.2, 11.82, 4.55], [6.63, 2.51, 0.21], [1.26, 1.09, 11.84], [2.64, 3.36, 0.3], [3.41, 10.12, 7.5], [5.49, 4.81, 5.54], [1.57, 6.94, 8.18], [10.22, 9.21, 2.64], [10.41, 5.74, 8.61], [11.55, 2.91, 10.96], [2.7, 13.75, 5.36], [14.53, 10.05, 8.95], [9.2, 0.26, 2.21], [1.6, 11.43, 12.04], [12.22, 12.68, 8.48], [9.03, 14.09, 7.29], [14.34, 4.56, 13.09], [3.46, 9.41, 3.53], [9.22, 11.91, 10.49], [12.54, 6.81, 0.38], [8.02, 3.51, 3.63], [8.71, 6.15, 0.73], [8.34, 5.4, 11.67], [4.97, 7.27, 9.83], [5.11, 10.76, 10.71], [6.26, 11.91, 4.93], [13.98, 0.12, 3.6], [9.42, 11.77, 14.28], [6.75, 9.62, 1.79], [10.73, 2.7, 6.57], [14.15, 9.03, 3.22], [2.32, 11.22, 1.06], [0.14, 1.93, 6.59], [6.53, 8.36, 5.7], [1.62, 6.98, 1.31], [11.29, 5.37, 3.69], [2.38, 6.71, 12.35], [5.71, 0.77, 3.79], [7.84, 8.95, 13.16], [8.12, 2.36, 9.55], [2.28, 13.35, 8.85], [4.55, 1.93, 7.22], [0.16, 3.8, 9.34], [12.47, 14.29, 12.28], [5.44, 5.82, 1.77], [6.27, 13.24, 0.77], [11.08, 3.17, 0.69], [8.27, 8.5, 9.24], [9.44, 10.71, 6.62]]}}, "density": {"method": "The volume that VASP's r²SCAN+rVV10 gave after the learned potential's quench.", "known_error": "It was about 4% under the measured density in 32 chalcogenide glasses and films.", "g_per_cm3": 4.99}, "thermal_conductivity": {"method": "Calculated by the harmonic theory of Allen and Feldman, in r²SCAN+rVV10 without spin, by our plane-wave PAW DFT code. That relaxed the cell's atoms again at its volume, to 0.003 eV/Å, and found its force constants by perturbation theory, at 300 eV and Γ. They were interpolated to 4×4×4 wavevectors, with the long-ranged forces of the Born charges. A mode's diffusivity sums its couplings to the others by the heat flux, and we gave that sum's delta function a Gaussian's standard deviation of 0.35 meV, which is four spacings of the lower half of the modes. The modes have Bose–Einstein statistics, and the structure is frozen at every temperature. Anharmonicity, the long free paths of sound waves, any electrons' heat and a film's interfaces are left out.", "known_error": "It usually reads low, and it failed its check on changes. For about 35 chalcogenide glasses and films at room temperature, it gave a median of about 0.75 of the measured value, and 0.6 to 1.15 for eight in ten. Most bulk selenides read about 0.7, as did Ge₂Sb₂Te₅, the best-measured film, while one laboratory's films and two Te-rich glasses mostly read high. It followed the changes among bulk Ge–Ga–Se glasses, but among like tellurides it did worse than assuming none. Other temperatures are unchecked, and many such glasses soften or crystallise below 600 K.", "cautions": ["Some of these results are doubtful; see the notes after them."], "at_300_k_w_per_m_k": 0.163, "along_x_y_and_z_at_300_k_w_per_m_k": [0.146, 0.176, 0.165], "by_temperature_w_per_m_k": {"100 K": 0.149, "150 K": 0.157, "200 K": 0.16, "250 K": 0.162, "300 K": 0.163, "400 K": 0.163, "500 K": 0.164, "600 K": 0.164}, "notes_on_the_results": {"cautions": ["In this cell, some interpolated modes away from Γ are imaginary, and are left out.", "In this cell, halving or doubling the Gaussian changes the value at 100 K by 10%."]}}, "dielectric_response": {"method": "Perturbation theory in r²SCAN+rVV10 by our DFT code, on one shifted k-point, with the ions' part from the harmonic modes at Γ. One soft mode can dominate that part in a cell.", "known_error": "These weren't checked against measurements, and defect levels in a quenched cell's gap can inflate them. In 99 chalcogenide cells the electronic constant was a median 6% above that of a method in VASP, and the static one 9%.", "electronic_dielectric_constant": 10.9, "static_dielectric_constant": 32.0, "mean_born_charges_e": {"Ge": 2.41, "Sb": 2.11, "Se": -1.96}}, "run_times": ["r²SCAN+rVV10 relaxation, perturbation theory with a field and Allen–Feldman sums in our DFT code (102 atoms): 1,682 s on 16 vCPUs (AMD EPYC)."]}